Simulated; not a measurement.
{"formula": "BaTi4Se8", "space_group": "R-3m", "property": "electric field gradients and quadrupole couplings", "method": {"name": "r²SCAN+rVV10", "program": "dft", "known_error": "In our tests on 74 crystals, none a known magnet or with a U, 83 quadrupole couplings lay typically 10% from the measured ones, but small ones can be far off, and in four salts with nearly degenerate d orbitals Fe's Mössbauer splittings were mostly 1.6 to 3 times too large."}, "notes": ["The gradients are for atoms at rest. Vzz is the tensor's principal value of largest size. A coupling is the size of eQVzz/h, for the isotope's tabulated quadrupole moment Q (Stone, IAEA, INDC(NDS)-0833, 2021). A site's number counts its element's sites in the structure's order.", "The gradients are those of the magnetic state, whose order, uneven filling of the orbitals or slight distortion can give a site a gradient or an asymmetry that the structure's symmetry forbids. Where it makes a site's atoms differ, the largest is given. An NQR line leaves out the hyperfine field of that order, which would split it.", "The remaining notes are on the crystal's structure and ground state.", "Without a U, r²SCAN+rVV10 can turn an insulating sulfide or selenide with moments into a metal, as r²SCAN did GaV₄S₈ in our tests, though most such metals had no gap in HSE06 either."], "caution": "Some of these results are doubtful; see the notes after them.", "structure": {"cell": {"a": 7.211, "c": 23.406}, "sites": [["Ba", "3a", 0, 0, 0], ["Ti", "3b", 0, 0, 0.5], ["Ti", "9d", 0.5, 0, 0.5], ["Se", "6c", 0, 0, 0.2311], ["Se", "18h", 0.1641, 0.8359, 0.5646]], "relaxed_in": "r²SCAN+rVV10", "starting_structure": "a calculated one from the Alexandria database"}, "values": {"sites": {"Ba": {"Vzz_1e21_V_per_m2": -9.55, "asymmetry": 0.0, "isotope": "137Ba", "quadrupole_coupling_size_MHz": 54.5, "highest_NQR_line_MHz": 27.2}, "Ti1": {"Vzz_1e21_V_per_m2": -2.58, "asymmetry": 0.0, "Vzz_axis": "along c", "isotope": "49Ti", "quadrupole_coupling_size_MHz": 15.4, "highest_NQR_line_MHz": 3.3}, "Ti2": {"Vzz_1e21_V_per_m2": -2.05, "asymmetry": 0.05, "Vzz_axis": "at 49° to its shortest bond (to Se)", "isotope": "49Ti", "quadrupole_coupling_size_MHz": 12.2, "highest_NQR_line_MHz": 2.62}, "Se1": {"Vzz_1e21_V_per_m2": -3.11, "asymmetry": 0.0}, "Se2": {"Vzz_1e21_V_per_m2": -2.89, "asymmetry": 0.34}}}, "ground_state": {"method": "r²SCAN+rVV10", "program": "dft", "energy_above_hull_meV_per_atom": 22, "magnetic_order": "ferromagnetic", "kind_of_order_is_decided_in_this_method": false}, "notes_on_the_results": {"notes": ["At Ti2, a coarser mesh of k-points changes the gradient by 6%.", "At Ba, Se1 and Se2, a coarser mesh of k-points may change the gradient by up to a quarter, or by 0.04 × 10²¹ V/m² where it is small.", "The remaining notes are on the crystal's structure and ground state.", "The magnetic order is undecided, since the lowest states are too close to rank with confidence. DFT often gives a metal weak moments that the real one lacks, so this one's may not be real."]}, "run_times": {"this_property": ["r²SCAN+rVV10 single point with electric field gradients, 2 runs (13 atoms, spin-polarised): 22 s (245 k-points) and 68 s (675 k-points) on 16 vCPUs (AMD EPYC)."]}}